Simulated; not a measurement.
{"material": "amorphous Ge₂₈In₁₀Te₃₄S₂₈", "family": "selector and phase-change alloys", "design": {"base": "Te", "second": "S", "second_percent": 28, "third": "Ge", "third_percent": 28, "fourth": "In", "fourth_percent": 10}, "nominal_atomic_percent": {"Ge": 28.0, "In": 10.0, "S": 28.0, "Te": 34.0}, "method": "One cell of this glass, which learned potentials quenched from the melt and DFT then relaxed. One cell's values scatter about the glass's. The melts were cooled under a load, which was chosen to bring six trial glasses near their measured densities. So fast a quench leaves more disorder than a real glass has, and the composition may really crystallise or unmix. The cells were relaxed in r²SCAN+rVV10 at one k-point, without spin, first by VASP and then more tightly by our DFT code, which moved this cell's atoms by up to 0.34 Å. The density, the neighbours, the spectrum and HSE06's levels are our DFT code's, of the cells as it left them. The moduli, the formation energy and any dielectric constant are VASP's, of the cells as VASP had left them. A cell counts as relaxed if no force is over 0.15 eV/Å. A learned potential proposes how the ions follow a strain or a field, and directions in which it slides are pinned. That can leave one cell's modulus a fifth too high. The moduli are Voigt's averages, an upper bound. Neighbours are counted within 0.4 Å of the sum of their covalent radii but not across four-membered rings, and their means are over the atoms. The mean bond length averages each kind of bond's median. The formation energy is from the elements' crystals and molecules, whose runs had their own cutoff and k-meshes, with no correction. The electrons' responses are plain r²SCAN's. The spectrum is our DFT code's, of independent electrons on a 2×2×2 mesh, with the empty bands raised by HSE06's shift. Tauc's line is fitted where α is 100,000 to 400,000 per cm. The index is at 1550 nm, from that spectrum alone. The index leaves out the defects' absorption, below the Tauc gap or under 0.25 eV in r²SCAN. From that cut up to the foot of the range of Tauc's fit, or to 0.2 eV above the cut if that is higher, ε₂ is capped by a curve of Tauc's form, (1 − cut/E)², which is scaled to meet the spectrum there, so that ε₂ falls to zero with no step. That shape is a choice. The cut, and the share of ε₂ that the cap keeps, are the whole glass's. A nearly gapless cell's index can be a fifth from the others'. In plain r²SCAN this cell's gap is 0.43 eV at Γ, but 0.26 eV on the spectrum's mesh, so a gap at Γ overstates its band gap.", "check_against_measurements": {"summary": "Against measurements on chalcogenide films and glasses, this method's mean error, and its root-mean-square error in a change, were: density 3% low and 4% (32 cases, and 1 with no value); Young's modulus 14% low and 20% (32 cases); index 7% high and 11% (18 cases); dielectric constant κ 4% high and 24% (8 cases, and 2 with no value); Tauc gap 22% low and 29% (27 cases). Over amorphous materials of all sorts, they were 1% high and 2% for 50 bond lengths, and 1% high and 13% for 53 coordination numbers. Between like materials the Tauc gap did no better than predicting no change. There were too few cases to judge dielectric constant κ. No formation energy or thermal conductivity was compared. The check didn't have the cap on the spectrum, or our DFT code's relaxation, spectra and levels, so the errors with those are untested.", "properties": {"density": {"bar": "met", "least_change_taken_as_resolved": "10%"}, "Young's modulus": {"bar": "missed, with an error in a change of 20%, against a bar of 13% and 44% for predicting no change", "least_change_taken_as_resolved": "22%"}, "refractive index": {"bar": "missed, with an error in a change of 11%, against a bar of 3.5% and 22% for predicting no change", "least_change_taken_as_resolved": "13%"}, "mean bond length": {"bar": "missed, with an error in a change of 2.7% among films, against a bar of 2% and 22% for predicting no change", "least_change_taken_as_resolved": "4%"}, "mean coordination number": {"bar": "missed, with an error in a change of 13% (15% among films), against a bar of 10% and 69% for predicting no change", "least_change_taken_as_resolved": "17%"}}, "failed": {"Tauc gap, between like materials": "an error in a change of 29%, against a bar of 9% and 24% for predicting no change"}}, "atoms_in_the_cell": {"Ge": 28, "In": 10, "S": 28, "Te": 34}, "density_g_per_cm3": 4.785, "youngs_modulus_gpa": null, "mean_coordination": 2.88, "mean_bond_length_angstrom": 2.541, "formation_energy_ev_per_atom": -0.163, "refractive_index": 3.539, "tauc_gap_ev": 0.639, "bulk_modulus_gpa": null, "shear_modulus_gpa": null, "hse06_gap_between_levels_at_gamma_ev": 0.625, "failures": ["It gave no response to a field. As VASP had left it, its gap in r²SCAN is under 0.25 eV, which is too narrow for a finite field."], "structure_from_the_learned_potential": {"cubic_cell_side_angstrom": 14.312, "positions_angstrom": {"Ge": [[0.228, 9.6, 6.065], [4.301, 10.371, 3.997], [3.338, 9.601, 8.964], [13.7, 6.576, 7.473], [8.208, 4.64, 3.59], [10.335, 5.305, 11.819], [12.406, 5.559, 4.341], [5.556, 6.862, 9.706], [6.067, 3.598, 4.287], [5.832, 7.293, 5.027], [8.124, 8.41, 11.948], [9.593, 9.242, 0.423], [14.218, 3.823, 9.318], [5.725, 2.615, 9.156], [10.557, 13.315, 0.326], [5.905, 13.098, 2.396], [3.213, 1.5, 7.275], [3.379, 0.414, 2.062], [12.865, 11.243, 12.912], [1.711, 10.059, 10.968], [9.56, 12.9, 6.977], [11.778, 10.594, 5.55], [4.749, 2.628, 2.361], [13.837, 1.522, 8.301], [7.42, 7.159, 8.142], [0.441, 1.614, 4.656], [1.821, 5.268, 3.364], [1.236, 3.911, 0.083]], "In": [[8.792, 11.278, 3.912], [11.829, 2.116, 13.068], [10.388, 4.92, 7.252], [4.695, 5.297, 13.509], [3.456, 13.319, 10.279], [6.85, 11.383, 9.637], [12.913, 6.883, 0.875], [14.124, 14.023, 1.122], [1.315, 6.204, 10.871], [2.693, 8.377, 0.5]], "S": [[13.516, 10.205, 4.167], [11.667, 6.933, 6.538], [7.756, 12.594, 5.734], [7.931, 5.232, 7.223], [0.205, 4.567, 7.169], [13.683, 7.26, 9.581], [2.514, 2.327, 5.294], [12.823, 10.0, 7.45], [4.928, 7.535, 0.037], [13.092, 1.607, 6.149], [14.125, 11.65, 0.328], [4.296, 13.567, 3.841], [2.516, 4.531, 12.393], [0.795, 7.454, 5.987], [1.396, 8.302, 12.437], [6.507, 8.671, 6.731], [9.986, 9.44, 5.107], [8.683, 10.348, 12.831], [11.821, 0.818, 0.989], [3.448, 3.088, 8.794], [4.085, 8.074, 3.938], [3.329, 4.346, 1.667], [1.032, 6.653, 1.478], [4.711, 12.036, 8.518], [11.383, 12.788, 5.65], [11.302, 6.712, 2.671], [11.166, 12.673, 12.595], [4.888, 13.786, 0.54]], "Te": [[8.527, 6.582, 13.699], [12.864, 4.841, 13.18], [7.531, 13.781, 10.912], [6.612, 10.586, 2.231], [11.542, 3.81, 9.49], [5.475, 0.166, 7.121], [8.149, 14.082, 14.291], [13.935, 0.968, 11.654], [7.262, 1.847, 5.742], [11.89, 8.753, 13.282], [4.661, 5.113, 5.809], [7.965, 0.356, 2.704], [14.137, 3.345, 2.794], [9.293, 2.802, 12.253], [9.449, 7.709, 9.717], [1.512, 14.019, 8.136], [8.887, 3.775, 1.231], [1.561, 1.163, 13.772], [10.929, 11.437, 2.025], [2.561, 10.691, 1.985], [9.891, 0.997, 7.983], [2.413, 10.746, 6.7], [13.663, 11.084, 10.469], [10.393, 3.594, 4.709], [6.239, 4.819, 11.086], [5.688, 9.108, 11.115], [2.945, 11.78, 12.477], [9.541, 11.135, 8.886], [12.056, 14.166, 9.315], [6.356, 3.059, 0.274], [3.155, 6.827, 8.708], [7.931, 7.173, 3.501], [5.238, 0.966, 11.328], [0.456, 13.505, 3.764]]}}, "structure_relaxed_by_dft": {"cubic_cell_side_angstrom": 14.295, "positions_angstrom": {"Ge": [[0.146, 9.68, 6.13], [4.283, 10.344, 4.046], [3.417, 9.62, 8.915], [13.652, 6.654, 7.54], [8.231, 4.671, 3.638], [10.453, 4.862, 12.031], [12.461, 5.802, 4.328], [5.508, 6.811, 9.624], [6.093, 3.595, 4.281], [5.696, 7.25, 4.944], [8.232, 8.375, 11.667], [9.669, 9.158, 0.254], [14.156, 3.877, 9.398], [5.55, 2.604, 9.038], [10.595, 13.171, 0.359], [5.934, 13.031, 2.392], [3.048, 1.56, 7.261], [3.486, 0.448, 2.023], [12.963, 11.253, 12.864], [1.846, 10.024, 10.963], [9.455, 12.944, 6.956], [11.657, 10.592, 5.56], [4.804, 2.646, 2.322], [13.763, 1.564, 8.355], [7.319, 7.142, 8.004], [0.353, 1.635, 4.684], [1.745, 5.261, 3.357], [1.36, 3.876, 0.178]], "In": [[8.714, 11.262, 3.935], [12.048, 1.865, 13.181], [10.328, 5.015, 7.2], [4.742, 5.335, 13.394], [3.467, 13.317, 10.251], [6.824, 11.379, 9.622], [12.964, 7.015, 0.894], [14.201, 13.81, 1.264], [1.314, 6.181, 10.87], [2.787, 8.407, 0.492]], "S": [[13.423, 10.188, 4.203], [11.65, 7.014, 6.526], [7.603, 12.431, 5.856], [7.887, 5.234, 7.04], [0.051, 4.593, 7.23], [13.64, 7.352, 9.634], [2.396, 2.424, 5.293], [12.695, 10.097, 7.477], [5.019, 7.516, 0.075], [13.006, 1.602, 6.205], [14.207, 11.5, 0.339], [4.311, 13.548, 3.827], [2.548, 4.482, 12.433], [0.788, 7.542, 6.088], [1.481, 8.278, 12.437], [6.377, 8.655, 6.604], [9.873, 9.411, 5.153], [8.738, 10.285, 12.682], [11.886, 0.628, 1.127], [3.251, 3.136, 8.796], [3.921, 8.055, 3.93], [3.315, 4.339, 1.668], [1.088, 6.622, 1.389], [4.668, 11.93, 8.502], [11.201, 12.789, 5.527], [11.335, 6.965, 2.673], [11.276, 12.7, 12.59], [4.944, 13.727, 0.535]], "Te": [[8.729, 6.482, 13.411], [12.829, 4.748, 13.295], [7.486, 13.827, 10.771], [6.577, 10.503, 2.228], [11.358, 3.975, 9.583], [5.326, 0.254, 7.103], [8.193, 13.921, 14.251], [14.227, 0.986, 11.762], [7.225, 1.689, 5.597], [12.005, 8.733, 13.13], [4.623, 5.044, 5.807], [8.007, 0.293, 2.684], [14.056, 3.31, 2.777], [9.454, 2.462, 12.424], [9.431, 7.802, 9.389], [1.408, 13.994, 8.15], [8.927, 3.717, 1.329], [1.703, 1.072, 14.024], [10.872, 11.215, 1.977], [2.573, 10.709, 2.01], [9.742, 1.125, 7.852], [2.341, 10.832, 6.73], [13.813, 11.164, 10.444], [10.533, 3.729, 4.658], [6.229, 4.76, 10.97], [5.72, 9.034, 11.065], [3.073, 11.751, 12.477], [9.604, 11.455, 9.077], [11.824, 0.118, 9.407], [6.424, 3.126, 0.237], [3.094, 6.809, 8.681], [7.716, 7.142, 3.299], [5.178, 1.034, 11.303], [0.442, 13.472, 3.944]]}}, "structure_as_vasp_had_left_it": {"cubic_cell_side_angstrom": 14.291, "positions_angstrom": {"Ge": [[0.163, 9.686, 6.077], [4.274, 10.327, 4.065], [3.416, 9.645, 8.907], [13.667, 6.647, 7.497], [8.242, 4.628, 3.625], [10.292, 5.092, 11.842], [12.457, 5.83, 4.296], [5.542, 6.78, 9.645], [6.094, 3.581, 4.298], [5.758, 7.232, 5.027], [8.155, 8.368, 11.834], [9.669, 9.208, 0.296], [14.259, 3.889, 9.345], [5.624, 2.597, 9.024], [10.555, 13.21, 0.298], [5.885, 13.015, 2.392], [3.077, 1.568, 7.29], [3.386, 0.428, 2.092], [12.932, 11.287, 12.824], [1.852, 10.057, 10.97], [9.43, 12.87, 6.954], [11.658, 10.579, 5.497], [4.745, 2.631, 2.373], [13.808, 1.57, 8.351], [7.416, 7.074, 8.088], [0.376, 1.648, 4.683], [1.751, 5.302, 3.359], [1.295, 3.962, 0.17]], "In": [[8.717, 11.317, 3.885], [11.908, 1.977, 13.081], [10.432, 4.85, 7.189], [4.731, 5.344, 13.482], [3.517, 13.301, 10.273], [6.863, 11.281, 9.609], [12.904, 6.978, 0.825], [14.144, 13.897, 1.215], [1.327, 6.18, 10.824], [2.748, 8.434, 0.487]], "S": [[13.442, 10.203, 4.146], [11.635, 6.964, 6.535], [7.562, 12.395, 5.859], [7.963, 5.157, 7.127], [0.155, 4.611, 7.172], [13.652, 7.356, 9.593], [2.426, 2.418, 5.309], [12.701, 10.086, 7.42], [5.012, 7.566, 0.127], [13.03, 1.586, 6.21], [14.18, 11.556, 0.301], [4.301, 13.524, 3.873], [2.526, 4.526, 12.437], [0.809, 7.55, 6.045], [1.479, 8.293, 12.407], [6.519, 8.617, 6.678], [9.884, 9.399, 5.053], [8.636, 10.318, 12.781], [11.805, 0.701, 1.051], [3.304, 3.117, 8.854], [3.957, 8.031, 4.034], [3.313, 4.364, 1.676], [1.064, 6.609, 1.358], [4.689, 11.884, 8.5], [11.164, 12.775, 5.495], [11.302, 6.99, 2.66], [11.217, 12.703, 12.523], [4.859, 13.743, 0.565]], "Te": [[8.644, 6.554, 13.65], [12.723, 4.832, 13.165], [7.546, 13.715, 10.813], [6.542, 10.481, 2.23], [11.528, 3.888, 9.571], [5.366, 0.28, 7.12], [8.131, 13.904, 14.232], [14.132, 1.003, 11.747], [7.271, 1.689, 5.615], [11.957, 8.776, 13.086], [4.669, 5.024, 5.882], [8.0, 0.233, 2.681], [14.072, 3.331, 2.784], [9.334, 2.62, 12.278], [9.474, 7.653, 9.629], [1.463, 13.975, 8.171], [8.888, 3.675, 1.29], [1.65, 1.139, 13.965], [10.897, 11.286, 1.956], [2.506, 10.695, 2.069], [9.731, 1.048, 7.872], [2.36, 10.849, 6.697], [13.825, 11.201, 10.408], [10.57, 3.685, 4.594], [6.254, 4.772, 11.064], [5.675, 9.016, 11.08], [3.092, 11.748, 12.51], [9.609, 11.223, 8.956], [11.877, 0.08, 9.382], [6.364, 3.077, 0.276], [3.144, 6.799, 8.657], [7.729, 7.11, 3.317], [5.285, 0.997, 11.29], [0.421, 13.492, 3.897]]}}, "notes_on_the_results": {"why_null": "Values of youngs_modulus_gpa, bulk_modulus_gpa and shear_modulus_gpa that aren't known to be sound are left out."}, "run_times": ["melt and quench on a learned NEP in LAMMPS, and an anneal on PET-MAD-S 1.6, 6 runs (100 atoms): 784 to 1,366 s each on 4 vCPUs (AMD EPYC, Intel Xeon).", "r²SCAN+rVV10 relaxation in our DFT code, 6 runs (100 atoms): 87 to 172 s each on 8 vCPUs (AMD EPYC, Intel Xeon).", "r²SCAN optical spectrum and HSE06 levels in our DFT code, 6 runs (100 atoms): 92 to 224 s each on 16 vCPUs (AMD EPYC, Intel Xeon)."]}